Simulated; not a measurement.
{"formula": "KLiTe", "space_group": "P4/nmm", "property": "barrier to an ion's migration", "of": {"ion": "Li", "charge": 1, "mechanism": "interstitial", "path": "the easiest"}, "method": {"name": "HSE06 in a supercell, on paths from nudged elastic bands in the learned potential PET-MAD", "program": "The DFT code, with UPET 0.3.1 and ASE 3.30 for the paths", "known_error": "In our tests on 21 barriers of charged defects in insulators, nearly all of them vacancies, HSE06 missed the measured one by 0.16 eV on average and was too low in 17, where r²SCAN missed by 0.13 eV."}, "notes": ["The barrier is the least energy, above the lowest form of one isolated interstitial, at which the hops that were found join into an endless path. The energy to make the interstitial, its binding to other defects, and zero-point motion are left out.", "The supercell has 48 atoms and repeats every 12.3 Å, with the crystal's lattice held. The interstitial is made by adding Li⁺, against a uniform background charge, so no polaron goes with it. The lattice is r²SCAN+rVV10's, and HSE06's own could give another barrier. Nothing is added to HSE06 for the dispersion forces that the ground state's method has. The potential has no notion of charge, so its own energies may be those of another charge.", "The potential's own figures, the hops' lengths, the neighbours at the saddle and the size corrections come from structures that the learned potential PET-MAD relaxed and DFT didn't. The potential was trained on r²SCAN, and has no notion of charge.", "Each energy has its own size correction, for the strain between the defect and its periodic copies, which the potential finds in a cell of 288 atoms.", "HSE06 samples the supercell's whole zone with one special k-point.", "The search follows a limited number of forms and hops, and can miss a lower path.", "Fixed settings of the search for hops, unless a run says otherwise: BFGS relaxes the defect's forms to 0.015 eV/Å or for 150 steps, whichever comes first. Each hop is first relaxed halfway along, in up to 5 of the roomiest ways past the atoms in between. Only hops that may bear on a barrier, and a few more, get a band, by one of those ways. Another way gets one only if its middle lies below that band's top, so a lower way can be missed. A band starts with 5 to 9 images between its ends, and has springs of 1 eV/Å² and the improved tangent. FIRE moves it to 0.3 eV/Å or for 25 steps, and then, with its top image climbing and looser limits for the others, to 0.04 eV/Å or for 80 steps. A band that passes a resting place is split there. A top image that hasn't settled is then moved on its own, by BFGS. A hop is given up if its ends relax to other places, if over 0.12 eV/Å is left on its top image, or if an atom jumps over 2.2 Å between images. In a larger cell BFGS relaxes each form and saddle to 0.01 eV/Å or for 110 steps, with a saddle kept from moving along its unstable mode, or along its band if none is found. It counts as lost there if its fastest atom's distance to one of its 4 nearest neighbours changes by over 0.3 Å. Any band still running 120 minutes into the search is stopped, and so is any relaxation at 180 minutes.", "Fixed settings of the denser bands in PET-MAD: up to 12 hops that still have no saddle, and may decide the easiest path or the barrier that was asked for, get such bands from two starts, and keep the lower. Those have 7 to 35 images between their ends, whatever number the run has set, and springs of 5 eV/Å². FIRE moves them whole for up to 250 steps, and only then do their top images climb, by BFGS. They are given up 220 minutes into the search, and in this potential the search's other two limits on time are 180 minutes longer than usual.", "Fixed settings of DFT's correction of a hop: it takes up to 10 quasi-Newton steps, which start from the potential's force constants and move no atom over 0.2 Å. They end once the next is predicted to change the energy by under 0.02 eV, or 0.06 after the last that is allowed, and that change is added. A saddle whose first forces reach 0.15 eV/Å (rms) is also tested by a step off it, if any step is left. HSE06 takes its own such steps after the semilocal functional's, from that one's geometry and force constants wherever it has settled the cell.", "The values leave out spin–orbit coupling.", "The remaining notes are on the crystal's structure and ground state.", "The gap in r²SCAN+rVV10 is typically 20 to 30% too narrow, by our tests.", "With spin–orbit coupling a gap in r²SCAN+rVV10 is usually too narrow, so it needn't be nearer the real one than the gap without."], "caution": "Some of these results are doubtful; see the notes after them.", "structure": {"origin_choice": 2, "cell": {"a": 4.806, "c": 7.647}, "sites": [["K", "2c", 0.25, 0.25, 0.3355], ["Li", "2a", 0.75, 0.25, 0], ["Te", "2c", 0.25, 0.25, 0.7999]], "relaxed_in": "r²SCAN+rVV10", "starting_structure": "a measured one from the Crystallography Open Database"}, "values": {"barrier_eV": 0.3, "path_crosses_the_crystal": "in the ab plane", "hops_calculated_in_DFT": [{"between": "form B and form B", "atoms_move_by_Å": [1.75, 1.75], "saddle_above_the_lowest_form_eV": 0.26}, {"between": "form B and form B", "length_Å": 1.26, "direction": "along ⟨110⟩", "saddle_above_the_lowest_form_eV": 0.3}, {"between": "form B and form B", "atoms_move_by_Å": [2.71, 1.75], "saddle_above_the_lowest_form_eV": 0.3}], "energy_above_the_lowest_form_eV": {"form A": 0.0, "form B": 0.24}, "neighbours_of_the_moving_ion": {"at_the_limiting_saddle": "2 Te at 2.59 to 2.71 Å, 1 K at 2.63 Å and 2 Li at 2.50 Å", "nearest_other_atom_there": "Li at 3.04 Å", "nearest_Te_there_had_they_not_moved": "2.43 to 2.86 Å"}, "size_correction_in_the_barrier_eV": 0.02, "by_the_learned_potential_alone": {"barrier_eV": 0.3, "energies_along_the_limiting_hop_without_size_correction_eV": [0.22, 0.24, 0.27, 0.28, 0.27, 0.24, 0.22], "limiting_hop_bows_by_Å": 0.0}}, "ground_state": {"method": "r²SCAN+rVV10", "program": "dft", "energy_above_hull_meV_per_atom": 0, "magnetic_order": "none"}, "notes_on_the_results": {"notes": ["As the potential relaxes it, without DFT, the interstitial can rest in several forms. Form A is at (0.25, 0.75, 0.50), with 4 Te at 3.02 to 3.06 Å and 4 K at 3.06 Å. Form B, which is 0.25 eV higher, is at (0.06, 0.25, 0.12), with 3 Te at 2.63 to 2.73 Å, 1 K at 2.66 Å and 1 Li at 2.28 Å.", "The search found no way from form A onto the endless path that is as low as the path itself, whose forms lie about 0.2 eV or more above that one. That difference is part of the barrier, which therefore suits interstitials that have had time to settle among their forms. One that is already on the path moves more easily. For the lowest interstitial, the limiting saddle, the other form and the other saddles, DFT's energy is that of a structure which the potential relaxed and DFT didn't, since DFT's forces on it were already small.", "For comparison, r²SCAN+rVV10 by the DFT code puts the limiting saddle 0.40 eV above the same form of the interstitial, with the same correction for the cell's size, where HSE06 has 0.30. r²SCAN+rVV10's forces were already small for the interstitial and the saddle, which it left as the potential had relaxed them.", "On the interstitial and the saddle as the potential had relaxed them, HSE06 found forces of 0.04 and 0.04 eV/Å (rms), for which the change from relaxing, under 0.02 eV, was only estimated.", "Of 22 candidate hops, the potential has a finished band for 18. The search dropped 3 of the 22 beforehand, for lying over about 5 eV halfway or for sliding to another resting place. With no correction for the cell's size, it has the limiting hop's top at 0.28 eV. The lowest hops that this calculation left to the potential are one from form B to form B, in which 2 atoms move together, by 1.75 and 1.75 Å, with its top at 0.32 eV; one from form A to form B, of 3.27 Å in the bc plane, at 0.45 eV; one from form A to form A, of 3.39 Å along ⟨110⟩, at 0.47 eV. Those with no finished band include one from form B to form B, of 3.05 Å, whose roughly relaxed middle lies at 0.78 eV.", "HSE06's barrier was sought only for the easiest path. In the semilocal functional, the easiest path takes 0.40 eV, and joining hops into one network in all three directions takes 0.58 eV, by a calculation that rests partly on structures which only the potential relaxed.", "In the supercell the potential has 0.28 eV for the saddle that limits its own easiest path, and on the same structures, with no atom moved, a second potential, PET-OMat, has 0.28 eV.", "The remaining notes are on the crystal's structure and ground state.", "Learned potentials relaxed some other structures of this formula and put them higher, and DFT didn't calculate them, so one may still be lower."]}, "run_times": {"this_property": ["HSE06 single point, 6 runs: from 6 s (6 atoms, 18 k-points) to 50 s (49 atoms, 1 k-point, charged cell) on 16 vCPUs (AMD EPYC), summing to 3.6 min.", "r²SCAN+rVV10 single point, 6 runs: from 5 s (6 atoms, 18 k-points) to 21 s (49 atoms, 1 k-point, charged cell) on 4 vCPUs (AMD EPYC), summing to 1.8 min.", "The learned potential PET-MAD, relaxations and nudged elastic bands for an interstitial's hops, then single points of the smaller cell in PET-OMat (49 atoms, at least 18 paths, minima and saddles relaxed again with 289 atoms): 4.6 min on 16 vCPUs (Intel Xeon).", "The learned potential PET-MAD, finite-difference Hessian to precondition DFT's steps, 5 runs (49 atoms): 35 to 45 s each on 4 vCPUs (AMD EPYC), summing to 3.4 min.", "Together these used 2.5 vCPU-hours."]}}